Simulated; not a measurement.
{"formula": "Na2Cr2O7", "space_group": "P-1", "property": "orbital make-up of the electronic states", "method": {"name": "r²SCAN, with Löwdin's projections of the states", "program": "our DFT code", "known_error": "In our tests on 61 crystals, our DFT code and VASP agreed within 0.05 eV on a centre and 1 point on a share nine times in ten, but another choice of orbitals often changes a share by 10 to 60% of itself, and typically moves a centre by 0.1 eV, or by 0.3 for an early metal's d and 0.7 for a metal's p."}, "notes": ["Our DFT code projects the states on free atoms' orbitals, made orthogonal by Löwdin's method, and our own script averages over energy, so counts and shares are approximate.", "A shell's centre is the mean energy of the middle 80% of its filled states, over all its element's atoms, and its marks are the means around their 10% and 90% points. Its count includes its share of the bonds, so a formally empty shell has one too.", "What a shell has below the lowest energy that is counted, as in the 2s bands of N, O and F, is left out, so its count can be short.", "Energies are from the valence-band top, and states are counted down to −12 eV. A shell may have gaps between its marks, so its centre is a mean and needn't be a level. Weight in a distant band can pull a mark far out, and the centre too.", "The shares of the highest filled and the lowest empty state are means over any states that are degenerate with them. Those within 0.3 eV can differ, since a flatter band nearby can outweigh that state.", "The rest of the states lies in shells that aren't named, such as most elements' outer s, or in no orbital, as between the atoms. Most metals' empty p shells aren't projected on, so their neighbours' counts and shares take in part of that weight.", "The remaining notes are on the crystal's structure and ground state.", "In a chromate or an alkali metal's vanadate, the gap in r²SCAN can be too wide, as four were by 15 to 23% in our tests."], "values": {"filled_shells": {"Cr 3d": {"electrons_per_atom": 3.9, "centre_eV": -3.56, "lower_mark_eV": -4.4, "upper_mark_eV": -2.6}, "O 2p": {"electrons_per_atom": 4.7, "centre_eV": -2.03, "lower_mark_eV": -4.0, "upper_mark_eV": -0.4}}, "shares_within_0.3_eV_of_the_valence_band_top_percent": {"O 2p": 99, "Cr 3d": 1, "the rest": 1}, "shares_within_0.3_eV_of_the_conduction_band_bottom_percent": {"Cr 3d": 55, "O 2p": 39, "the rest": 6}, "shares_of_the_highest_filled_state_percent": {"O 2p": 99, "the rest": 1}, "shares_of_the_lowest_empty_state_percent": {"Cr 3d": 56, "O 2p": 38, "the rest": 6}}, "structure": {"cell": {"a": 7.698, "b": 9.252, "c": 9.936, "alpha": 75.97, "beta": 70.97, "gamma": 70.38}, "sites": [["Na", "2i", 0.0254, 0.0982, 0.2382], ["Na", "2i", 0.033, 0.2663, 0.8547], ["Na", "2i", 0.4682, 0.7897, 0.3194], ["Na", "2i", 0.473, 0.3921, 0.2788], ["Cr", "2i", 0.1719, 0.5899, 0.5813], ["Cr", "2i", 0.2059, 0.1565, 0.4915], ["Cr", "2i", 0.2979, 0.3735, 0.0343], ["Cr", "2i", 0.3207, 0.9091, 0.9478], ["O", "2i", 0.0723, 0.3337, 0.4125], ["O", "2i", 0.0929, 0.1206, 0.6578], ["O", "2i", 0.1164, 0.311, 0.0603], ["O", "2i", 0.1442, 0.8637, 0.9327], ["O", "2i", 0.2062, 0.4154, 0.664], ["O", "2i", 0.2265, 0.0223, 0.4049], ["O", "2i", 0.2296, 0.6956, 0.6575], ["O", "2i", 0.2392, 0.5248, 0.1095], ["O", "2i", 0.2933, 0.914, 0.114], ["O", "2i", 0.3012, 0.5926, 0.4164], ["O", "2i", 0.3304, 0.0753, 0.8537], ["O", "2i", 0.3988, 0.4066, 0.8658], ["O", "2i", 0.4102, 0.1793, 0.4748], ["O", "2i", 0.4664, 0.2324, 0.1197]], "relaxed_in": "r²SCAN", "starting_structure": "a calculated one from the Materials Project"}, "ground_state": {"method": "r²SCAN", "program": "our DFT code", "energy_above_hull_meV_per_atom": 0, "magnetic_order": "none"}, "run_times": {"this_property": ["Our DFT code, r²SCAN single point with density of states (44 atoms, 36 k-points, 336-point k-mesh for the density of states): 2.4 min on 16 vCPUs (AMD EPYC)."]}}